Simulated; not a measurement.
{"title": "The residual resistivity of Mo (bcc) with Ir on sites of Mo, 12.0 for each 100 of all its sites", "composition, at.%": {"Mo": 88.0, "Ir": 12.0}, "the perfect crystal": "Mo (bcc), Im-3m (229)", "series": ["The residual resistivity of Mo (bcc) with Ir on sites of Mo", "The residual resistivity of Mo (bcc) with defects, about 12 for each 100 of all the crystal's sites", "The residual resistivity of metals with Ir on sites of the host, about 12 for each 100 of all the crystal's sites"], "method": "The Kubo–Greenwood formula, summed by our own script on the levels and velocities of plane-wave PAW DFT in VASP 6.6.1, in r²SCAN, PBEsol and LDA, all on structures that PBEsol relaxed at 400 eV on 2×2×2 k-points. Each method has one self-consistent run on each cell, on 8 other inequivalent k-points, at 400 eV, with a Gaussian smearing of 0.1 eV and the PBE PAW datasets Mo and Ir. The runs have no spin, and no moments were tried. A periodic cell conducts perfectly by itself, so each one's conductivity, as a mean over directions, was summed with an added scattering rate η of 0.1 to 0.5 eV (a Lorentzian's half width), and fitted to 1/(ρ + aη) + cη. The result is the cells' mean ρ, and the extrapolation is our own. The atoms are at rest, so it leaves out phonons, as well as grain boundaries, surfaces, spin–orbit coupling and localisation beyond the cell.", "structures found by": "Three supercells of different shapes each had 200 Mo sites. In each, 24 random Mo atoms were replaced by Ir. Each cell was shaken and relaxed on the learned potential PET-MAD, and PBEsol then relaxed its atoms and its cell. The disorder is frozen in, and wasn't annealed. We didn't calculate whether the crystal would hold so much, or would hold it in this form, so a real film may instead have other defects, clusters or a second phase.", "our tests": "We compared about 680 of our results with about 3 defects for each 100 sites, in PBEsol, with the dilute limit by another method and program, which they needn't match exactly. In hosts with ample carriers, about 530 defects with no spin gave a median of 0.99 times that limit, with four fifths between 0.78 and 1.22 times, and all between 0.3 and 2.5. Another 70 weak scatterers, whose limit is under 5 µΩ·cm, gave 0.8 to 2.3 times, and 34 that were run with spin 0.2 to 1.9. In semimetals and other hosts with few carriers, 46 gave 0.1 to 3.3 times. That leaves out the cases that we call unresolved and ten whose guests lay in another place, and no larger amount was compared. The functionals share these errors, so their spread is no bound on them.", "lab check": "This method narrowly passed its lab check on crystals. r²SCAN (or PBEsol, for three with moments) was off by a factor of 1.32 on average, where our limit for passing is 1.35, against the measured residual resistivities of 21 crystals with 2 to 26% of vacancies or solutes. It gave 0.6 to 1.3 times the measured value, but 3.5 times for one nitride whose perfect crystal is unstable. It put in the right order all ten pairs that differ only in amount, and whose measured values differ by over 20%. None had interstitials or exchanged atoms, and none was of NiAl, TiN, Ru, Mo, Rh or Ir.", "results": {"r²SCAN": {"the residual resistivity, in µΩ·cm": 40.2, "the same from each cell alone, µΩ·cm": [43.5, 37.9, 39.2], "the same from η of 0.2 to 0.6 eV, µΩ·cm": 41.5, "the same for the perfect crystal, which should give zero, µΩ·cm": 0.1, "states at the Fermi level, per eV and atom": 0.72, "the perfect crystal's states there": 0.52}, "PBEsol": {"the residual resistivity, in µΩ·cm": 39.6, "the same from each cell alone, µΩ·cm": [42.2, 38.2, 38.5], "the same from η of 0.2 to 0.6 eV, µΩ·cm": 40.7, "the same for the perfect crystal, which should give zero, µΩ·cm": 0.1, "states at the Fermi level, per eV and atom": 0.78, "the perfect crystal's states there": 0.57}, "LDA": {"the residual resistivity, in µΩ·cm": 39.2, "the same from each cell alone, µΩ·cm": [41.7, 38.0, 38.0], "the same from η of 0.2 to 0.6 eV, µΩ·cm": 40.3, "the same for the perfect crystal, which should give zero, µΩ·cm": 0.1, "states at the Fermi level, per eV and atom": 0.78, "the perfect crystal's states there": 0.57}}, "the methods' range, as % of their mean": 3, "the resistivity over the number of defects for each 100 of all the sites, µΩ·cm": {"r²SCAN": 3.4, "PBEsol": 3.3, "LDA": 3.3}, "each element's rough share of the states at the Fermi level within the atoms' spheres, in r²SCAN, %": {"Mo": 84, "Ir": 16}, "the relaxed cells, in PBEsol": {"density, g/cm³": 11.8, "the perfect crystal's density, g/cm³": 10.5, "swelling over the perfect crystal with as many sites, % by volume (unsure by 0.5 points or more)": -0.7, "the largest principal strain of any cell against the perfect crystal, at equal volumes, % (unsure by up to 2 points)": 0.3, "rms move of the atoms from their sites, Å": 0.1, "shortest and typical distance from an atom of the first element to the nearest of the second, Å": {"Ir–Ir": [2.65, 2.82], "Ir–Mo": [2.52, 2.66], "Mo–Mo": [2.54, 2.64]}}, "the first cell": {"vectors, Å": [[-3.116, -6.247, -12.46], [3.115, -12.472, 6.22], [-14.005, -1.555, 4.666]], "atoms, Å": [["Mo", -9.37, -18.67, -3.19], ["Mo", -7.67, -17.25, -4.62], ["Mo", -6.27, -15.63, -6.21], ["Mo", -6.2, -18.75, -3.12], ["Mo", -4.64, -17.16, -4.65], ["Mo", -3.13, -15.63, -6.2], ["Mo", -1.49, -17.13, -4.68], ["Mo", -14.01, -14.05, -4.59], ["Mo", -14.08, -16.98, -1.62], ["Mo", -12.38, -15.68, -3.13], ["Mo", -10.91, -14.0, -4.65], ["Mo", -9.41, -12.49, -6.32], ["Mo", -7.73, -10.95, -7.82], ["Mo", -6.21, -9.36, -9.34], ["Mo", -4.68, -7.81, -10.94], ["Mo", -10.83, -17.11, -1.56], ["Mo", -7.75, -13.98, -4.74], ["Mo", -6.26, -12.46, -6.25], ["Mo", -4.68, -10.95, -7.79], ["Mo", -3.13, -9.32, -9.38], ["Mo", -7.76, -17.18, -1.54], ["Mo", -6.25, -15.59, -3.11], ["Mo", -4.66, -14.03, -4.73], ["Mo", -3.08, -12.44, -6.19], ["Mo", -1.62, -10.9, -7.84], ["Mo", -4.66, -17.16, -1.56], ["Mo", -3.15, -15.61, -3.13], ["Mo", -1.58, -14.02, -4.68], ["Mo", -0.04, -15.5, -3.12], ["Mo", -15.55, -9.3, -6.18], ["Mo", -13.99, -7.83, -7.78], ["Mo", -13.98, -10.95, -4.7], ["Mo", -12.41, -9.38, -6.17], ["Mo", -10.93, -7.77, -7.8], ["Mo", -12.42, -12.47, -3.23], ["Mo", -10.89, -10.91, -4.66], ["Mo", -7.73, -7.78, -7.81], ["Mo", -6.19, -6.23, -9.35], ["Mo", -12.44, -15.66, -0.03], ["Mo", -10.95, -14.02, -1.57], ["Mo", -9.33, -12.52, -3.18], ["Mo", -7.78, -10.93, -4.67], ["Mo", -6.27, -9.36, -6.24], ["Mo", -4.61, -7.81, -7.79], ["Mo", -3.12, -6.21, -9.31], ["Mo", -10.85, -17.16, 1.55], ["Mo", -9.33, -15.58, -0.06], ["Mo", -7.8, -14.02, -1.58], ["Mo", -6.2, -12.47, -3.12], ["Mo", -4.68, -10.91, -4.65], ["Mo", -3.16, -9.37, -6.2], ["Mo", -7.77, -17.18, 1.51], ["Mo", -6.23, -15.62, 0.02], ["Mo", -4.7, -14.04, -1.59], ["Mo", -3.09, -12.46, -3.09], ["Mo", -1.58, -10.96, -4.68], ["Mo", -3.13, -15.6, 0.0], ["Mo", -1.63, -14.08, -1.55], ["Mo", 0.03, -15.54, -0.04], ["Mo", -13.98, -7.79, -4.63], ["Mo", -12.51, -6.25, -6.28], ["Mo", -13.99, -11.13, -1.58], ["Mo", -12.55, -9.4, -3.02], ["Mo", -10.94, -7.78, -4.64], ["Mo", -9.34, -6.31, -6.23], ["Mo", -12.43, -12.53, -0.02], ["Mo", -10.89, -10.93, -1.59], ["Mo", -9.37, -9.34, -3.17], ["Mo", -7.74, -7.75, -4.63], ["Mo", -6.19, -6.25, -6.23], ["Mo", -4.66, -4.69, -7.78], ["Mo", -12.34, -15.65, 3.11], ["Mo", -10.94, -14.04, 1.54], ["Mo", -9.35, -12.48, -0.04], ["Mo", -7.8, -10.92, -1.57], ["Mo", -6.25, -9.35, -3.13], ["Mo", -4.63, -7.8, -4.69], ["Mo", -3.05, -6.19, -6.15], ["Mo", -9.26, -15.58, 3.08], ["Mo", -7.81, -14.01, 1.51], ["Mo", -6.21, -12.48, 0.01], ["Mo", -4.68, -10.91, -1.55], ["Mo", -3.13, -9.29, -3.11], ["Mo", -1.44, -7.88, -4.76], ["Mo", -4.67, -14.01, 1.49], ["Mo", -3.08, -12.45, 0.03], ["Mo", -1.62, -10.88, -1.54], ["Mo", -0.03, -9.57, -3.13], ["Mo", -1.54, -14.08, 1.52], ["Mo", 1.56, -14.04, 1.61], ["Mo", -15.59, -6.25, -3.21], ["Mo", -12.4, -6.2, -3.16], ["Mo", -10.95, -7.79, -1.58], ["Mo", -9.31, -6.19, -3.11], ["Mo", -7.74, -4.69, -4.69], ["Mo", -12.36, -12.37, 3.06], ["Mo", -10.81, -10.92, 1.56], ["Mo", -9.4, -9.36, -0.05], ["Mo", -7.81, -7.8, -1.55], ["Mo", -6.17, -6.21, -3.09], ["Mo", -4.68, -4.67, -4.69], ["Mo", -10.92, -14.02, 4.64], ["Mo", -9.29, -12.49, 3.08], ["Mo", -7.78, -10.91, 1.55], ["Mo", -6.26, -9.37, 0.0], ["Mo", -4.72, -7.84, -1.54], ["Mo", -1.61, -4.58, -4.68], ["Mo", -9.35, -15.6, 6.21], ["Mo", -7.83, -14.02, 4.68], ["Mo", -6.17, -12.51, 3.15], ["Mo", -4.69, -10.89, 1.53], ["Mo", -3.09, -9.29, -0.02], ["Mo", -1.4, -7.84, -1.61], ["Mo", -4.63, -14.07, 4.75], ["Mo", -1.58, -10.89, 1.51], ["Mo", 0.08, -9.42, 0.02], ["Mo", -1.47, -14.05, 4.68], ["Mo", -0.11, -12.48, 3.05], ["Mo", 1.55, -10.94, 1.59], ["Mo", -13.97, -4.7, -1.56], ["Mo", -14.11, -7.75, 1.48], ["Mo", -12.43, -6.27, 0.04], ["Mo", -10.91, -4.71, -1.52], ["Mo", -10.88, -7.75, 1.51], ["Mo", -9.31, -6.21, 0.04], ["Mo", -7.76, -4.7, -1.53], ["Mo", -6.3, -3.06, -3.11], ["Mo", -9.35, -9.29, 3.06], ["Mo", -7.78, -7.82, 1.52], ["Mo", -6.19, -6.24, 0.04], ["Mo", -4.71, -4.65, -1.55], ["Mo", -3.18, -3.18, -3.14], ["Mo", -10.89, -13.99, 7.72], ["Mo", -9.31, -12.49, 6.24], ["Mo", -7.88, -10.92, 4.64], ["Mo", -6.22, -9.37, 3.16], ["Mo", -4.67, -7.81, 1.56], ["Mo", -1.5, -4.54, -1.58], ["Mo", -7.78, -14.06, 7.81], ["Mo", -4.65, -10.86, 4.62], ["Mo", -3.12, -9.42, 3.09], ["Mo", -1.53, -7.82, 1.61], ["Mo", -0.05, -6.25, -0.02], ["Mo", -3.11, -12.48, 6.16], ["Mo", -1.51, -10.85, 4.7], ["Mo", -0.01, -9.45, 3.06], ["Mo", -0.02, -12.47, 6.22], ["Mo", 1.61, -10.93, 4.69], ["Mo", -13.94, -4.68, 1.53], ["Mo", -12.38, -6.26, 3.12], ["Mo", -10.87, -4.65, 1.58], ["Mo", -9.36, -3.06, -0.04], ["Mo", -12.52, -9.34, 6.28], ["Mo", -10.96, -7.94, 4.7], ["Mo", -7.78, -4.65, 1.55], ["Mo", -6.23, -3.1, 0.01], ["Mo", -10.89, -10.88, 7.72], ["Mo", -9.3, -9.28, 6.28], ["Mo", -7.74, -7.95, 4.69], ["Mo", -4.7, -4.66, 1.55], ["Mo", -3.12, -3.19, 0.02], ["Mo", -7.91, -10.96, 7.76], ["Mo", -4.57, -7.79, 4.64], ["Mo", -3.18, -6.22, 3.01], ["Mo", -1.55, -4.64, 1.54], ["Mo", 0.04, -3.13, 0.02], ["Mo", -0.06, -6.12, 3.03], ["Mo", -12.52, -3.07, 3.12], ["Mo", -12.37, -6.23, 6.19], ["Mo", -10.92, -4.63, 4.66], ["Mo", -9.35, -3.13, 3.1], ["Mo", -7.79, -1.59, 1.58], ["Mo", -10.92, -10.79, -7.77], ["Mo", -6.21, -3.14, 3.17], ["Mo", -4.67, -1.56, 1.56], ["Mo", -3.17, -6.29, -12.39], ["Ir", -1.81, -14.04, -7.91], ["Ir", -9.32, -6.28, 6.02], ["Ir", -12.48, -18.63, -0.13], ["Ir", -9.29, -15.63, -3.29], ["Ir", -14.0, -14.06, -1.72], ["Ir", -9.27, -9.31, -6.21], ["Ir", -15.5, -9.47, -3.05], ["Ir", 0.01, -12.5, -2.92], ["Ir", -6.24, -15.58, 3.11], ["Ir", 0.04, -12.47, -0.16], ["Ir", -14.0, -7.62, -1.59], ["Ir", -12.51, -9.44, 0.06], ["Ir", -3.08, -6.29, -3.01], ["Ir", -3.11, -12.51, 3.14], ["Ir", -12.53, -9.35, 2.91], ["Ir", -10.86, -10.84, 4.74], ["Ir", -3.05, -6.27, -0.14], ["Ir", -6.2, -12.32, 6.23], ["Ir", -9.24, -6.28, 3.26], ["Ir", -6.42, -6.26, 3.2], ["Ir", -1.57, -1.56, -1.63], ["Ir", -9.39, -12.45, 9.56], ["Ir", -6.19, -9.5, 6.38], ["Ir", -1.5, -7.77, 4.64]]}, "run_times": ["relaxations with the learned potential PET-MAD, and not DFT, 4 runs (200 atoms): 21 to 41 s each on 4 vCPUs (AMD EPYC).", "PBEsol relaxation, in VASP, 9 runs (200 atoms): 509 to 8,023 s each on 32 vCPUs (AMD EPYC, Intel Xeon).", "r²SCAN single point with optical matrix elements, in VASP, 6 runs (200 atoms): 2,181 to 6,463 s each on 32 vCPUs (AMD EPYC).", "PBEsol single point with optical matrix elements, in VASP, 6 runs (200 atoms): 1,168 to 9,197 s each on 32 vCPUs (AMD EPYC, Intel Xeon).", "LDA single point with optical matrix elements, in VASP, 6 runs (200 atoms): 1,130 to 3,246 s each on 32 vCPUs (AMD EPYC, Intel Xeon)."]}